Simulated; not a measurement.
{"formula": "TaMoPt2", "space_group": "P4/mmm", "property": "relaxed structure and formation energy", "method": {"name": "r²SCAN", "program": "dft", "known_error": "On alloys and other crystals with few anions or none in our tests, it missed measured formation enthalpies by 0.05 eV per atom and volumes by 1.5% on average. Its competing phases and elements may have used any of our builds. Put on one zero, their energies agreed within 0.13 meV per atom in nine of ten, but about one magnetic run in fifty ended in another state."}, "notes": ["A learned potential took the relaxation's first steps, and DFT finished it. No distortion of lower symmetry was looked for, except any that an order of spins or orbitals brings, so the crystal may be unstable against one.", "The values with spin–orbit coupling rest on a further run, with no atom moved. All the others leave it out.", "The hull is built from a list of measured and predicted phases of these elements, in the same method. Most of those were relaxed by a learned potential and then loosely by DFT, which in a few left the potential's cell as it was.", "In our tests the cohesive energies of 22 transition metals missed by 0.4 eV per atom on average, and a compound carries its elements' errors in proportion.", "The states at the Fermi level are averaged over about 0.1 eV.", "The formation energy is relative to bcc Ta, bcc Mo and fcc Pt.", "Our list of phases has no other structure of this formula, so none was compared."], "structure": {"cell": {"a": 3.899, "c": 4.11}, "sites": [["Ta", "1a", 0, 0, 0], ["Mo", "1c", 0.5, 0.5, 0], ["Pt", "2e", 0, 0.5, 0.5]], "relaxed_in": "r²SCAN", "before_relaxation": {"source": "a calculated one from the Alexandria database", "space_group": "P4/mmm", "cell": {"a": 3.926, "c": 4.131}, "sites": [["Ta", "1a", 0, 0, 0], ["Mo", "1c", 0.5, 0.5, 0], ["Pt", "2e", 0, 0.5, 0.5]]}}, "values": {"formation_energy_eV_per_atom": -0.54, "energy_above_hull_meV_per_atom": 72, "cohesive_energy_eV_per_atom": 6.78, "band_gap_eV": 0.0, "states_at_fermi_level_per_eV_per_atom": 0.88, "unenhanced_sommerfeld_coefficient_mJ_per_K2_per_mol_of_atoms": 2.06, "density_g_per_cm3": 17.73, "volume_Å3_per_atom": 15.62, "magnetic_order": "none", "formation_energy_with_spin_orbit_eV_per_atom": -0.539, "band_gap_with_spin_orbit_eV": 0.0, "states_at_fermi_level_with_spin_orbit_per_eV_per_atom": 0.87, "dimensions_of_bonding": 3, "is_polar": false, "nearest_neighbours_Å": {"Pt–Pt": 2.76, "Ta–Mo": 2.76}, "neighbours": {"Ta": "4 Mo at 2.76 Å and 8 Pt at 2.83 Å [cuboctahedron]", "Mo": "4 Ta at 2.76 Å and 8 Pt at 2.83 Å [cuboctahedron]", "Pt": "4 Pt at 2.76 Å, 4 Ta at 2.83 Å and 4 Mo at 2.83 Å [cuboctahedron]"}, "shortest_distances_of_other_pairs_Å": {"Ta–Ta": 3.9, "Mo–Mo": 3.9}, "lowest_mixture_of_other_formulas": [{"formula": "TaPt2", "space_group": "Cmcm", "share_of_atoms": 0.75, "formation_energy_eV_per_atom": -0.817, "structure_is_from": "the Materials Project"}, {"formula": "Mo", "share_of_atoms": 0.25}], "energy_above_that_mixture_meV_per_atom": 72}, "notes_on_the_results": {"notes": ["No lower state came from starting with parallel or opposed spins."]}, "run_times": {"relaxation_and_ground_state": ["The learned potential PET-MAD, first guess at the structure, which DFT may not use (4 atoms): 12 s on 4 vCPUs (AMD EPYC).", "r²SCAN single point, 19 runs: from 7 s (4 atoms, 490 k-points, light settings) to 1.8 min (8 atoms, 250 k-points, spin-polarised, light settings) on 4 vCPUs, summing to 7.1 min.", "r²SCAN single point (8 atoms, 12×12×12 k-mesh, spin-polarised): 33 s on 16 vCPUs (Intel Xeon).", "r²SCAN relaxation (4 atoms, 588 k-points, 5 steps): 16 s on 4 vCPUs (Intel Xeon).", "r²SCAN relaxation, 2 runs (4 atoms, 5 steps): 8 s (3,456 k-points) and 11 s (3,168 k-points) on 16 vCPUs.", "r²SCAN single point with band energies (4 atoms, 686 k-points, bands at 307 k-points): 21 s on 4 vCPUs (Intel Xeon).", "r²SCAN single point with density of states (4 atoms, 2,662 k-points): 36 s on 4 vCPUs (Intel Xeon).", "r²SCAN+SOC single point with density of states (4 atoms, 2,662 k-points): 17 s on 16 vCPUs (AMD EPYC).", "Together these used 52 vCPU-minutes."]}}